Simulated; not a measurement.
{"formula": "BaSm2ZnO5", "space_group": "Pnma", "property": "phonon spectrum", "method": {"name": "harmonic phonons by finite displacements in r²SCAN", "program": "Our DFT code for the forces and phonopy 4.13 for the interpolation, with our own scripts for the force constants and sums", "known_error": "In our tests of r²SCAN on insulators without moments, the highest optical frequency at Γ, without any longitudinal shift, was typically 1.3% from the measured one (91 crystals) and the entropy at 298 K 1.2% (62), with nine in ten within about 6 and 4%, but one soft polar mode was 30% too low."}, "notes": ["The force constants are from frozen waves at 8 distinct wavevectors, on a superlattice that is at least 11 Å across.", "The LO–TO splitting is from Born charges and ε∞ found by perturbation theory in our DFT code with r²SCAN.", "The optical frequencies at Γ are without the shift of the longitudinal modes.", "The sums over the modes are given whether or not the crystal survives to each temperature, and leave out anharmonicity and thermal expansion.", "The sums also lack the part of the 4f electrons that are held in the core.", "An instability between the calculated wavevectors could be missed, as could a weak one to a uniform strain.", "The Debye temperature is that of a Debye spectrum with the same mean frequency, and can lie far from the usual one, which rests on the sound waves.", "The dispersion's lines are in the reciprocal axes of the conventional cell, and run from Γ up to the wave that doubles the primitive cell. A point with * is interpolated, which is least sure for the lowest branches, and can make a real mode imaginary. At ζ = 0 the longitudinal modes have their shift for that direction. Only the lowest and the highest modes are listed, and … stands for the rest.", "Wavevectors q are in the reciprocal axes of the conventional cell.", "Our tests of these vibrations against measurement had no crystal with a partly filled 4f shell in the core.", "The remaining notes are on the crystal's structure and ground state.", "Sm is calculated as trivalent, with its 4f electrons held in the core, so their moment and levels are left out. Its PAW file is pslibrary's, regenerated with an added f projector that was set by agreement with VASP.", "Sm's empty 4f level may really lie below the conduction band, and narrow the gap.", "The gap in r²SCAN is usually too narrow, unless a real 4f level lies inside it."], "structure": {"cell": {"a": 12.556, "b": 5.808, "c": 7.204}, "sites": [["Ba", "4c", 0.0988, 0.25, 0.0764], ["Sm", "4c", 0.2074, 0.25, 0.6186], ["Sm", "4c", 0.4251, 0.25, 0.8989], ["Zn", "4c", 0.3498, 0.25, 0.3089], ["O", "4c", 0.4011, 0.25, 0.5676], ["O", "8d", 0.0654, 0.5065, 0.6691], ["O", "8d", 0.2247, 0.0048, 0.3532]], "relaxed_in": "r²SCAN", "starting_structure": "a measured one from the Crystallography Open Database"}, "values": {"has_imaginary_modes": false, "highest_frequency_cm-1": 597, "optical_frequencies_at_gamma_cm-1": [48, 52, 56, 67, 69, 76, 77, 81, 83, 86, 88, 92, 93, 95, 96, 98, 98, 100, 103, 111, 113, 117, 122, 136, 137, 138, 140, 141, 142, 146, 151, 153, 156, 157, 159, 167, 174, 176, 177, 178, 183, 184, 188, 188, 191, 195, 205, 223, 232, 240, 243, 248, 249, 252, 253, 256, 261, 263, 269, 274, 282, 287, 287, 292, 295, 307, 308, 316, 318, 324, 332, 334, 335, 337, 338, 341, 367, 373, 376, 384, 385, 393, 399, 410, 411, 424, 437, 438, 443, 445, 454, 456, 460, 487, 491, 501, 521, 532, 556, 563, 565, 571, 573, 586, 586], "highest_longitudinal_frequency_at_gamma_cm-1": 588, "frequencies_at_zone_boundary_cm-1": {"q = (1/2, 0, 0)": [26, 26, 40, 40, 66, 66, 70, 70, 73, 73, 81, 81, 88, 88, 92, 92, 92, 92, 96, 96, 96, 96, 109, 109, 119, 119, 128, 128, 139, 139, 142, 142, 152, 152, 157, 157, 168, 168, 174, 174, 174, 174, 181, 181, 184, 184, 196, 196, 201, 201, 233, 233, 237, 237, 247, 247, 254, 254, 255, 255, 269, 269, 283, 283, 295, 295, 296, 296, 300, 300, 319, 319, 324, 324, 342, 342, 359, 359, 364, 364, 370, 370, 386, 386, 407, 407, 419, 419, 438, 438, 445, 445, 451, 451, 476, 476, 495, 495, 524, 524, 548, 548, 561, 561, 580, 580, 583, 583], "q = (0, 0, 1/2)": [52, 52, 62, 62, 62, 62, 73, 73, 81, 81, 82, 82, 85, 85, 88, 88, 94, 94, 103, 103, 104, 104, 111, 111, 116, 116, 130, 130, 133, 133, 141, 141, 144, 144, 156, 156, 163, 163, 171, 171, 173, 173, 180, 180, 189, 189, 192, 192, 221, 221, 230, 230, 233, 233, 237, 237, 250, 250, 253, 253, 268, 268, 283, 283, 293, 293, 300, 300, 301, 301, 322, 322, 324, 324, 345, 345, 347, 347, 355, 355, 375, 375, 378, 378, 414, 414, 418, 418, 436, 436, 451, 451, 455, 455, 465, 465, 479, 479, 532, 532, 546, 546, 569, 569, 575, 575, 596, 596], "q = (1/2, 0, 1/2)": [52, 52, 60, 60, 65, 65, 69, 69, 75, 75, 84, 84, 86, 86, 88, 88, 93, 93, 107, 107, 108, 108, 111, 111, 125, 125, 128, 128, 134, 134, 139, 139, 143, 143, 145, 145, 166, 166, 167, 167, 174, 174, 184, 184, 189, 189, 193, 193, 219, 219, 232, 232, 234, 234, 235, 235, 254, 254, 256, 256, 257, 257, 282, 282, 298, 298, 300, 300, 308, 308, 319, 319, 325, 325, 338, 338, 349, 349, 352, 352, 375, 375, 381, 381, 416, 416, 420, 420, 434, 434, 450, 450, 458, 458, 462, 462, 481, 481, 529, 529, 550, 550, 566, 566, 576, 576, 596, 596], "q = (0, 1/2, 0)": [58, 58, 64, 64, 70, 70, 71, 71, 71, 71, 79, 79, 89, 89, 95, 95, 111, 111, 117, 117, 122, 122, 122, 122, 123, 123, 143, 143, 146, 146, 149, 149, 157, 157, 167, 167, 170, 170, 171, 171, 177, 177, 192, 192, 203, 203, 207, 207, 230, 230, 234, 234, 237, 237, 247, 247, 269, 269, 276, 276, 281, 281, 288, 288, 296, 296, 308, 308, 316, 316, 338, 338, 341, 341, 361, 361, 370, 370, 390, 390, 397, 397, 399, 399, 409, 409, 415, 415, 419, 419, 425, 425, 461, 461, 477, 477, 503, 503, 517, 517, 537, 537, 556, 556, 560, 560, 570, 570], "q = (1/2, 1/2, 0)": [62, 62, 62, 62, 69, 69, 69, 69, 79, 79, 79, 79, 89, 89, 89, 89, 112, 112, 112, 112, 121, 121, 121, 121, 134, 134, 134, 134, 148, 148, 148, 148, 164, 164, 164, 164, 169, 169, 169, 169, 185, 185, 185, 185, 203, 203, 203, 203, 232, 232, 232, 232, 241, 241, 241, 241, 275, 275, 275, 275, 287, 287, 287, 287, 299, 299, 299, 299, 334, 334, 334, 334, 356, 356, 356, 356, 370, 370, 370, 370, 394, 394, 394, 394, 415, 415, 415, 415, 422, 422, 422, 422, 470, 470, 470, 470, 509, 509, 509, 509, 551, 551, 551, 551, 562, 562, 562, 562], "q = (0, 1/2, 1/2)": [65, 65, 65, 65, 73, 73, 74, 74, 84, 84, 86, 86, 92, 92, 97, 97, 104, 104, 106, 106, 115, 115, 119, 119, 133, 133, 138, 138, 154, 154, 157, 157, 159, 159, 162, 162, 168, 168, 172, 172, 178, 178, 191, 191, 208, 208, 211, 211, 226, 226, 228, 228, 229, 229, 235, 235, 271, 271, 274, 274, 275, 275, 292, 292, 294, 294, 313, 313, 334, 334, 339, 339, 356, 356, 361, 361, 371, 371, 374, 374, 386, 386, 405, 405, 409, 409, 414, 414, 418, 418, 422, 422, 456, 456, 459, 459, 504, 504, 512, 512, 530, 530, 542, 542, 580, 580, 582, 582], "q = (1/2, 1/2, 1/2)": [65, 65, 65, 65, 73, 73, 73, 73, 88, 88, 88, 88, 90, 90, 90, 90, 108, 108, 108, 108, 118, 118, 118, 118, 132, 132, 132, 132, 158, 158, 158, 158, 159, 159, 159, 159, 172, 172, 172, 172, 183, 183, 183, 183, 211, 211, 211, 211, 228, 228, 228, 228, 230, 230, 230, 230, 268, 268, 268, 268, 293, 293, 293, 293, 305, 305, 305, 305, 335, 335, 335, 335, 357, 357, 357, 357, 372, 372, 372, 372, 394, 394, 394, 394, 411, 411, 411, 411, 418, 418, 418, 418, 458, 458, 458, 458, 509, 509, 509, 509, 536, 536, 536, 536, 581, 581, 581, 581]}, "dispersion_cm-1": {"(ζ, 0, 0)": {"ζ = 0": [0, 0, 0, 48, 52, 56, 68, 69, 76, 77, 81, 86, 88, 88, 91, 93, 95, "…", 565, 571, 573, 586, 588], "ζ = 1/4*": [13, 21, 37, 38, 52, 62, 68, 68, 74, 77, 84, 85, 86, 91, 91, "…", 563, 575, 577, 584, 587], "ζ = 1/2": [26, 26, 40, 40, 66, 66, 70, 70, 73, 73, 81, 81, 88, 88, 92, 92, 92, 92, 96, 96, 96, 96, 109, 109, 119, 119, 128, 128, 139, 139, "…", 524, 524, 548, 548, 561, 561, 580, 580, 583, 583]}, "(0, ζ, 0)": {"ζ = 0": [0, 0, 0, 48, 52, 56, 67, 69, 76, 81, 83, 86, 88, 89, 91, 93, 95, "…", 565, 571, 573, 586, 586], "ζ = 1/4*": [31, 38, 58, 65, 65, 69, 71, 74, 78, 80, 82, 86, 89, 93, 96, "…", 557, 564, 564, 578, 582], "ζ = 1/2": [58, 58, 64, 64, 69, 69, 71, 71, 71, 71, 79, 79, 89, 89, 95, 95, 111, 111, 117, 117, 122, 122, 122, 122, 123, 123, 143, 143, 146, 146, "…", 517, 517, 537, 537, 556, 556, 560, 560, 570, 570]}, "(0, 0, ζ)": {"ζ = 0": [0, 0, 0, 48, 52, 56, 67, 69, 76, 77, 81, 83, 89, 89, 93, 95, 97, 98, "…", 571, 572, 586, 586, 586], "ζ = 1/4*": [30, 36, 52, 57, 59, 64, 68, 68, 72, 79, 79, 82, 86, 89, 92, "…", 569, 573, 581, 590, 594], "ζ = 1/2": [52, 52, 61, 61, 62, 62, 73, 73, 81, 81, 82, 82, 85, 85, 88, 88, 94, 94, 103, 103, 104, 104, 111, 111, 116, 116, 130, 130, 133, 133, "…", 532, 532, 546, 546, 569, 569, 575, 575, 596, 596]}}, "density_of_states": {"bin_width_cm-1": 40, "percent_of_modes": [0, 8, 12, 12, 10, 7, 7, 7, 8, 6, 7, 4, 3, 4, 4]}, "mean_frequency_cm-1": 265, "mean_frequency_by_element_cm-1": {"Ba": 90, "Sm": 151, "Zn": 191, "O": 361}, "debye_temperature_of_the_mean_frequency_K": 509, "widest_gap_cm-1": 0, "zero_point_energy_meV_per_atom": 49.3, "vibrational_free_energy_meV_per_atom": {"50 K": 49, "100 K": 46, "200 K": 33, "298 K": 11, "600 K": -97, "1000 K": -297}, "vibrational_entropy_J_per_K_mol_atoms": {"50 K": 2.3, "100 K": 7.6, "200 K": 17.8, "298 K": 25.7, "600 K": 41.6, "1000 K": 54.0}, "isochoric_heat_capacity_J_per_K_mol_atoms": {"50 K": 4.8, "100 K": 10.9, "200 K": 18.2, "298 K": 21.2, "600 K": 23.9, "1000 K": 24.5}, "isochoric_specific_heat_at_298_K_J_per_g_K": 0.327, "mean_on_site_force_constant_N_per_m": {"Ba": 82, "Sm": 246, "Zn": 166, "O": 138}, "rms_displacement_along_one_axis_at_298_K_Å": {"Ba": 0.095, "Sm": 0.064, "Zn": 0.075, "O": 0.091}, "rms_displacement_along_one_axis_at_0_K_Å": {"Ba": 0.039, "Sm": 0.03, "Zn": 0.04, "O": 0.06}, "rms_displacement_by_axis_at_298_K_Å": {"Ba": {"a": 0.093, "b": 0.092, "c": 0.1}, "Sm": {"a": 0.062, "b": 0.065, "c": 0.064}, "Zn": {"a": 0.079, "b": 0.079, "c": 0.067}, "O": {"a": 0.088, "b": 0.094, "c": 0.092}}}, "ground_state": {"method": "r²SCAN", "program": "our DFT code", "energy_above_hull_meV_per_atom": 0, "magnetic_order_without_4f_moments": "none"}, "notes_on_the_results": {"notes": ["The zone's boundary is listed only where a wave doubles the cell. The softest mode there has 52% of its kinetic energy on Sm, 21% on Ba, 16% on O and 11% on Zn, and moves the atoms mostly along b. O moves furthest.", "The spectrum has no gap wider than 6 cm⁻¹."]}, "run_times": {"this_property": ["Our DFT code, r²SCAN single point (36 atoms, 32 k-points): 76 s on 4 vCPUs (AMD EPYC).", "Our DFT code, r²SCAN single point, 138 runs: from 18 s (36 atoms, 32 k-points) to 78 s (72 atoms, 16 k-points) on 16 vCPUs, summing to 90 min.", "Our DFT code, r²SCAN DFPT permittivity and Born charges with their ground state (36 atoms, 16 k-points, 72-point k-mesh for the field's response in a reduced basis): 8.8 min on 16 vCPUs (AMD EPYC).", "phonopy, phonon spectrum and thermal properties from given force constants (36 atoms): 8 s on 4 vCPUs (AMD EPYC).", "phonopy, phonon density of states from given force constants (36 atoms): 4 s on 4 vCPUs (AMD EPYC).", "phonopy, phonon dispersion from given force constants (36 atoms): 3 s on 4 vCPUs (AMD EPYC).", "Together these used 26 vCPU-hours."]}}